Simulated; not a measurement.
{"formula": "Cu4InGe", "space_group": "F-43m", "property": "orbital make-up of the electronic states", "method": {"name": "r²SCAN, with Löwdin's projections of the states", "program": "our DFT code", "known_error": "In our tests on 61 crystals, our DFT code and VASP agreed within 0.05 eV on a centre and 1 point on a share nine times in ten, but another choice of orbitals often changes a share by 10 to 60% of itself, and typically moves a centre by 0.1 eV, or by 0.3 for an early metal's d and 0.7 for a metal's p."}, "notes": ["Our DFT code projects the states on free atoms' orbitals, made orthogonal by Löwdin's method, and our own script averages over energy, so counts and shares are approximate.", "A shell's centre is the mean energy of the middle 80% of its filled states, over all its element's atoms, and its marks are the means around their 10% and 90% points. Its count includes its share of the bonds, so a formally empty shell has one too.", "Energies are from the Fermi level, and states are counted down to −12 eV, or −17 for In 5s, In 5p, Ge 4s and Ge 4p. A shell may have gaps between its marks, so its centre is a mean and needn't be a level. Weight in a distant band can pull a mark far out, and the centre too.", "Densities of states are of both spins, and are converged to about 5%, except beside narrow peaks and in dips. Those at the Fermi level are averaged over about 0.1 eV, so beside a steep edge they take in its tail.", "The rest of the states lies in shells that aren't named, such as most elements' outer s, or in no orbital, as between the atoms. Most metals' empty p shells aren't projected on, so their neighbours' counts and shares take in part of that weight.", "These states are calculated without spin–orbit coupling, which would split In 5p."], "values": {"filled_shells": {"Cu 3d": {"electrons_per_atom": 9.8, "centre_eV": -3.11, "lower_mark_eV": -4.5, "upper_mark_eV": -2.0}, "In 5s": {"electrons_per_atom": 1.3, "centre_eV": -5.69, "lower_mark_eV": -9.9, "upper_mark_eV": -1.0}, "In 5p": {"electrons_per_atom": 2.3, "centre_eV": -4.47, "lower_mark_eV": -9.6, "upper_mark_eV": -0.8}, "Ge 4s": {"electrons_per_atom": 1.7, "centre_eV": -7.75, "lower_mark_eV": -10.8, "upper_mark_eV": -1.7}, "Ge 4p": {"electrons_per_atom": 2.9, "centre_eV": -3.94, "lower_mark_eV": -7.5, "upper_mark_eV": -0.7}}, "states_at_the_fermi_level_per_eV_per_atom": 0.23, "mean_states_per_eV_per_atom_in_ranges_from_the_fermi_level": {"−1.5 to 0 eV": 0.41, "−0.3 to 0 eV": 0.3, "0 to 0.3 eV": 0.24, "0 to 1.5 eV": 0.25}, "shares_at_the_fermi_level_percent": {"Cu 3d": 20, "In 5p": 18, "Ge 4p": 18, "In 5s": 10, "Ge 4s": 9, "the rest": 27}, "states_at_the_fermi_level_per_eV_per_atom_of_its_element": {"Cu 3d": 0.067, "In 5s": 0.13, "In 5p": 0.24, "Ge 4s": 0.12, "Ge 4p": 0.24}}, "structure": {"cell": {"a": 6.984}, "sites": [["Cu", "16e", 0.625, 0.625, 0.625], ["In", "4a", 0, 0, 0], ["Ge", "4c", 0.25, 0.25, 0.25]], "relaxed_in": "r²SCAN", "starting_structure": "a calculated one from the Alexandria database"}, "ground_state": {"method": "r²SCAN", "program": "our DFT code", "energy_above_hull_meV_per_atom": 115, "magnetic_order": "none"}, "notes_on_the_results": {"notes": ["Within 1.5 eV of the Fermi level the density of states, per eV and atom and averaged over about 0.1 eV, is highest (0.85) at −1.15 eV. It stays above half of that from −1.28 to −0.83 eV. Within 1.5 eV of the Fermi level it is lowest (0.21) at +1.05 eV."]}, "run_times": {"this_property": ["Our DFT code, r²SCAN single point with density of states (6 atoms, 9×9×9 k-mesh, 16×16×16 k-mesh for the density of states): 39 s on 4 vCPUs (Intel Xeon)."]}}